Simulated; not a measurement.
{"formula": "PaTiCl6", "space_group": "C2/m", "property": "magnetic ordering temperature, exchange couplings and magnons", "method": {"name": "r²SCAN+U+rVV10 (U = 1.4 eV on Ti) fit to collinear orders' energies, with a classical Monte Carlo", "program": "The DFT code and UppASD 6.0.2", "known_error": "On oxides and fluorides with a U it was mostly too low, and came within a quarter of the measured ordering temperature for 7 of 9 in our first test but only 1 of 11 in a second, where it gave 0.1 to 2 times the measured one, and it was far too high for a ferromagnetic iodide."}, "notes": ["These values belong to the calculated collinear order, which may well not be the real one, and another order would have others.", "The couplings are from the energies of collinear orders, with the relaxed crystal held. 23 runs were made, in cells of up to 32 atoms. The k-meshes have 12 to 36 points.", "The Curie–Weiss temperature is much rougher than an ordering temperature, and can have the wrong sign where couplings compete.", "With a U the couplings and magnons may still be too strong. Classical spins order too low, which can hide that in the temperature.", "The remaining notes are on the crystal's structure and ground state.", "Few compounds of Pa have been made, so a missing competing phase is likelier than usual.", "A partly filled 5f shell has several states in r²SCAN, and a calculation can end in one that is up to 0.1 eV per atom above the lowest, with another gap and another ranking of the magnetic orders.", "r²SCAN puts the filled 5f levels of protactinium too high and the empty ones too low, so the real gap may be much wider than r²SCAN's, as it was by 1.5 to 2 eV in our tests of three dioxides.", "With spin–orbit coupling a gap in r²SCAN+U+rVV10 is usually too narrow, so it needn't be nearer the real one than the gap without.", "r²SCAN+U+rVV10 can choose the wrong magnetic order, or give one to a crystal that really has none."], "caution": "Some of these results are doubtful; see the notes after them.", "values": {"curie_temperature_K": null}, "structure": {"cell": {"a": 6.427, "b": 11.002, "c": 6.419, "beta": 107.82}, "sites": [["Pa", "2a", 0, 0, 0], ["Ti", "2d", 0, 0.5, 0.5], ["Cl", "4i", 0.2527, 0, 0.7426], ["Cl", "8j", 0.237, 0.3376, 0.741]], "relaxed_in": "r²SCAN+U+rVV10 (U = 1.4 eV on Ti)", "starting_structure": "a calculated one from the Alexandria database"}, "ground_state": {"method": "r²SCAN+U+rVV10", "program": "dft", "energy_above_hull_meV_per_atom": 33, "magnetic_order": "ferromagnetic", "kind_of_order_is_decided_in_this_method": false}, "notes_on_the_results": {"notes": ["Because of the f moments of Pa, none of the figures below is given as a value.", "They are fitted to E = −Σ J e·e over pairs of unit vectors, so a positive J favours parallel spins. There are 11 couplings, out to 7.6 Å, which take in those of longer bonds. Of the couplings, 5 are too small to tell from none, and taken as none. The fit misses the energies by 0.06 meV per spin, where those energies span 19 meV per spin. The spins are Pa 1.0 and Ti 2.0 μB, by the orders' net moments. Spin–orbit coupling is left out, and the functional describes the f moments of Pa badly, so what follows may be far from the truth.", "The chief couplings in meV, each with the first atom's number of such neighbours: Pa–Ti +7.92 (2 at 3.78 Å), +1.48 (2 at 5.19 Å); Ti–Ti −0.09 (4 at 6.37 Å), +0.12 (2 at 6.42 Å), +0.78 (2 at 7.57 Å); Pa–Pa −0.16 (2 at 7.57 Å).", "All of one atom's couplings add up to: Pa +18.5, Ti +20.3 meV.", "Cooled in UppASD, the model ends in another collinear order, 0.18 meV per spin below this order. That gain is 1.8% of the cooled state's energy. In that state the Ti–Ti pairs at 6.37 Å that are parallel in this order have a mean cosine of −1.00.", "In a classical Monte Carlo (UppASD) the cooled state orders at 33 K, against 76 K in mean field. That state isn't the collinear order that was calculated. In one direction its order has next to no stiffness, since its layers or chains are hardly coupled or since couplings cancel, and a lone layer or chain of such spins never quite orders. So the Monte Carlo's figure is only an estimate: the temperature at which the order spreads across the finite sample that was simulated, or across one of its layers. Whether and where the real crystal orders would depend on its anisotropy and on quantum fluctuations, which are left out. The Curie–Weiss temperature is +62 K for these classical spins.", "With the same couplings, quantum spins that all had one S would have mean-field and Curie–Weiss temperatures (S + 1)/S times as large as these classical ones. But the model's moments differ in size, and if the real spins do too, no such factor holds.", "The remaining notes are on the crystal's structure and ground state.", "The ground state's moments on protactinium are the spins alone, without the orbital moments that spin–orbit coupling brings. The real moments on protactinium, and their order, may be quite different, or they may vanish.", "The magnetic order is undecided, since the lowest states are too close to rank with confidence."]}, "run_times": {"this_property": ["r²SCAN+U+rVV10 single point, 9 runs (spin-polarised): from 51 s (8 atoms, 36 k-points) to 2.5 min (16 atoms, 24 k-points) on 4 vCPUs (Intel Xeon), summing to 14 min.", "r²SCAN+U+rVV10 single point, 14 runs (spin-polarised): from 11 s (16 atoms, 18 k-points) to 1.8 min (32 atoms, 12 k-points) on 16 vCPUs, summing to 12 min.", "UppASD, classical Heisenberg Monte Carlo temperature scan with the model's ground state (2 spins and 9 couplings per cell, supercells of some thousands of spins): 63 s on 16 vCPUs (AMD EPYC).", "Together these used 4.3 vCPU-hours."]}}